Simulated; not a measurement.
{"formula": "ReF6", "space_group": "Pnma", "property": "band gap", "method": {"name": "HSE06, without phonons or spin–orbit coupling", "program": "dft", "known_error": "In our one test on a magnet of a 4d or 5d metal HSE06's gap was about 2 eV wider than the measured one, and in 44 magnetic insulators of 3d metals it missed by 0.7 eV on average."}, "notes": ["The least direct gap is taken within one spin.", "HSE06's band edges were sought on its k-mesh, at points where the ground state's bands lie at or near their edges, and where its own levels pointed to a narrower gap. So a place that symmetry doesn't fix is usually taken from those bands, and is only rough.", "Spin–orbit coupling, which is left out, may change this gap.", "An atomic sphere holds only a third to three quarters of a 4d or 5d ion's spin.", "Coordinates of k are in the reciprocal axes of the conventional cell.", "The remaining notes are on the crystal's structure and ground state.", "The magnetic orders were compared without spin–orbit coupling, which is strong on Re, and can change which is lowest.", "r²SCAN+rVV10 can choose the wrong magnetic order, or give one to a crystal that really has none."], "caution": "The crystal's structure or ground state is in some doubt; see the notes after the results.", "values": {"band_gap_eV": 1.8, "gap_type": "indirect, but nearly direct", "valence_top_at": "near k = (0, 0, 0.32)", "conduction_bottom_at": "zone-boundary point k = (0, 0.5, 0.5)", "least_direct_gap_eV": 1.82, "least_direct_gap_at": "zone-boundary point k = (0, 0.5, 0.5)", "band_gap_with_spin_orbit_eV": null, "sizes_of_the_largest_moments_within_atomic_spheres_μB": {"Re": 0.44}}, "structure": {"cell": {"a": 9.196, "b": 8.463, "c": 4.797}, "sites": [["Re", "4c", 0.1275, 0.25, 0.0876], ["F", "4c", 0.0073, 0.25, 0.7793], ["F", "4c", 0.248, 0.25, 0.3964], ["F", "8d", 0.0139, 0.0941, 0.2389], ["F", "8d", 0.2413, 0.0938, 0.9386]], "relaxed_in": "r²SCAN+rVV10", "starting_structure": "a calculated one from the Materials Cloud three-dimensional crystals database, as copied in the data set Massive Atomic Diversity"}, "ground_state": {"method": "r²SCAN+rVV10", "program": "dft", "energy_above_hull_meV_per_atom": 0, "band_gap_eV": 0.34, "band_gap_with_spin_orbit_eV": 0.29, "magnetic_order": "ferromagnetic", "kind_of_order_is_decided_in_this_method": false}, "notes_on_the_results": {"notes": ["Both edges belong to the majority spin.", "HSE06 with spin–orbit coupling isn't set up here for magnets. The change that the coupling makes in r²SCAN+rVV10 would leave a gap of 1.75 eV, but what it does to this partly filled shell there needn't hold in HSE06.", "The remaining notes are on the crystal's structure and ground state.", "The magnetic order is undecided, since the lowest states are too close to rank with confidence.", "The gap depends on the order: in r²SCAN+rVV10 and on the same k-points, another state, with opposed spins and no net moment, has a gap that is 0.06 eV wider."]}, "run_times": {"this_property": ["HSE06 single point with band energies (28 atoms, 45 k-points, bands at 11 k-points, spin-polarised): 2.0 min on 16 vCPUs (Intel Xeon)."]}}